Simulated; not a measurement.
{"formula": "BiSbTe3", "space_group": "P2/m", "property": "a dopant's or impurity's charge states, levels and formation energy", "of": {"defect": "Ga on Bi's site"}, "series": ["Guests on Bi's site in BiSbTe3 (P2/m)", "Ga on Bi's site in different crystals"], "results": {"r²SCAN+rVV10": {"method": {"name": "r²SCAN+rVV10 supercell at one k-point, searched from several starting structures in PBEsol, corrected for its size, and set against HSE06's band edges, with the energies of the states that are stable or nearly so from a larger supercell of 100 atoms at four k-points", "program": "VASP 6.6.1 for the supercells and the alignment of the band edges, and our DFT code for the host's permittivities, gap in HSE06 and competing phases, with our own scripts for the search, the relaxations and the size correction", "known_error": "As it's run here, against 16 measured levels of s and p elements on a site (12 in Si or Ge), this method was 0.09 eV off on average, or 7% of the gap (34% at worst), where guessing mid-gap is 31% off. That passed our mark. It gave no value for 2 more. For impurities of all sorts it missed our pass mark in Ge, since it lacked over a fifth of the levels and it often mistook the change from one guest to another: 29 levels were 24% of the gap off on average, and mostly too high. The tests of the method as it's run here weren't blind: the calculation, and our rules for which values count, were refined after results on those cases had been seen, though nothing was fitted to them. Formation energies were checked only for 8 interstitial 3d metals in Si, and were 0.43 eV (16%) from measured ones on average, and mostly too low.", "formation_energies": "They are VASP's, all shifted by under 0.01 eV, which is our DFT code's difference from it on single points at a charge of 0, each with its own elements. That is because VASP's PAW files here are lighter."}, "values": {"host_band_gap_in_HSE06_eV": 0.6, "stable_charges": [0, -1, -2], "further_charges_may_be_stable": true, "transition_levels": [{"charges": "0/-1", "above_valence_band_eV": 0.37, "below_conduction_band_eV": 0.23}, {"charges": "-1/-2", "above_valence_band_eV": 0.42, "below_conduction_band_eV": 0.19}], "formation_energy_with_fermi_level_at_valence_band_top_eV": {"0": 0.62, "-1": 0.99, "-2": 1.41}, "formation_energy_with_fermi_level_in_mid_gap_eV": 0.62, "growth_for_these_energies": {"favours_the_defect": "most", "chemical_potentials_from_elements_at_0_K_eV": {"Ga": -0.62, "Bi": -0.34}, "in_equilibrium_with": ["solid Bi₂Te₃ from the Materials Project", "solid Ga₂Te₃ from the Materials Project"]}, "unpaired_electrons": {"0": 0, "-1": 1, "-2": 0}, "capture_of_a_carrier": {"check_of_the_relaxation_energy": {"method": "r²SCAN+rVV10 in VASP, on its own structures, corrected for each cell's size", "in_the_first_supercell_at_one_k_point_eV": 0.17}, "charge_before": -1, "captures": "hole", "zero_phonon_line_eV": 0.37, "relaxation_energy_eV": 0.17, "mean_phonon_energy_meV": null, "huang_rhys_factor": null, "classical_barrier_to_nonradiative_capture_eV": 0.06, "emission_peak_if_radiative_eV": null, "emission_width_at_300_K_eV": null}}, "bader_charges": {"method": "Bader's partition of r²SCAN+rVV10's density in our DFT code, on VASP's structures and spins, in units of e. They are usually much smaller than formal charges.", "by_the_cell's_charge": {"0": {"guest": 0.67, "atom_that_it_replaces": 0.77, "nearest_neighbours": [{"element": "Te", "count": 4, "mean_charge": -0.44, "in_the_perfect_crystal": -0.45}]}, "−1": {"guest": 0.53, "atom_that_it_replaces": 0.77, "nearest_neighbours": [{"element": "Te", "count": 6, "mean_charge": -0.5, "in_the_perfect_crystal": -0.5}]}, "−2": {"guest": 0.39, "atom_that_it_replaces": 0.77, "nearest_neighbours": [{"element": "Te", "count": 6, "mean_charge": -0.52, "in_the_perfect_crystal": -0.5}]}}}, "second_code": {"method": "Our DFT code repeated the stable states in r²SCAN+rVV10 as single points on VASP's structures and spins, with its own PAW files and its own energies of the elements. It then searched each for a lower electronic state, with the spin free and the atoms held. The structures, the band edges, any change in a larger supercell and any hydrogen-like estimate are taken from the first calculation, so those aren't checked.", "levels_above_valence_band": {"(0/−1)": {"VASP_eV": 0.37, "dft_eV": 0.38, "difference_as_percent_of_the_gap": 1.2}, "(−1/−2)": {"VASP_eV": 0.42, "dft_eV": 0.43, "difference_as_percent_of_the_gap": 1.8}}, "formation_energy_from_the_elements_in_mid_gap": {"VASP_eV": 0.34, "dft_eV": 0.34, "difference_as_percent": -0.9}, "search_by_charge": {"0": "It found no state more than 0.05 eV lower.", "−1": "It found no state more than 0.05 eV lower.", "−2": "It found no state more than 0.05 eV lower."}}, "g0w0": {"method": "Our DFT code ran G₀W₀ from r²SCAN, without spin–orbit coupling, on the host's own cell, with a k-mesh of 4×2×2, and on the defect's closed shells, with the supercell's 50 sites and one k-point. A closed shell's quasiparticle gives the level with the atoms held, and our own code corrects that for the cell's size, taking its charge as a point. VASP's energy of the relaxation that follows is added where an electron leaves, and subtracted where one arrives. A level that takes several electrons at once is the mean of its steps. These levels weren't converged in the cell's size or checked against measurements, and a d or f level can depend strongly on the functional from which G₀W₀ starts.", "host's_gap_eV": 0.57, "levels": {"(0/−1)": {"r²SCAN+rVV10's_level_as_percent_of_HSE06's_gap": 61, "G₀W₀'s_level_above_its_valence_band_eV": 0.39, "as_percent_of_its_gap": 68, "steps": [{"from_charge": 0, "to_charge": -1, "G₀W₀'s_level_with_the_atoms_held_eV": 0.65, "r²SCAN+rVV10's_relaxation_energy_eV": 0.24, "change_in_a_larger_supercell_eV": -0.03}]}, "(−1/−2)": {"r²SCAN+rVV10's_level_as_percent_of_HSE06's_gap": 69, "G₀W₀'s_level_above_its_valence_band_eV": 0.37, "as_percent_of_its_gap": 65, "steps": [{"from_charge": -2, "to_charge": -1, "G₀W₀'s_level_with_the_atoms_held_eV": 0.21, "r²SCAN+rVV10's_relaxation_energy_eV": 0.12, "change_in_a_larger_supercell_eV": 0.04}]}}}}, "HSE06": {"method": {"name": "HSE06 supercell at one k-point, with the atoms relaxed from where r²SCAN+rVV10 left them after a search in PBEsol, and also from where the other hybrid did, and corrected for its size, with r²SCAN+rVV10's changes of energy in a larger supercell of 100 atoms at four k-points", "program": "Our DFT code, after the semilocal runs in VASP 6.6.1, with our own scripts for the search, the relaxations and the size correction", "known_error": "As it's run here, against 18 measured levels of s and p elements on a site (13 in Si or Ge), this method was 0.08 eV off on average, or 9% of the gap (36% at worst), and mostly too high, where guessing mid-gap is 32% off. That passed our mark. For impurities of all sorts it missed our pass mark in Ge, since it lacked over a fifth of the levels and it often mistook the change from one guest to another: 30 levels were 24% of the gap off on average, and mostly too high. The tests of the method as it's run here weren't blind: the calculation, and our rules for which values count, were refined after results on those cases had been seen, though nothing was fitted to them."}, "values": {"host_band_gap_eV": 0.63, "stable_charges": [0, -2], "further_charges_may_be_stable": true, "transition_levels": [{"charges": "0/-2", "above_valence_band_eV": 0.44, "below_conduction_band_eV": 0.19}]}}, "DD-RSH-CAM": {"method": {"name": "DD-RSH-CAM supercell at one k-point, with the atoms relaxed from where r²SCAN+rVV10 left them after a search in PBEsol, and also from where the other hybrid did, and corrected for its size, with r²SCAN+rVV10's changes of energy in a larger supercell of 100 atoms at four k-points", "program": "Our DFT code, after the semilocal runs in VASP 6.6.1, with our own scripts for the search, the relaxations and the size correction", "known_error": "As it's run here, against 16 measured levels of s and p elements on a site (13 in Si or Ge), this method was 0.10 eV off on average, or 10% of the gap (42% at worst), and mostly too high, where guessing mid-gap is 31% off. That passed our mark. It gave no value for 2 more. For impurities of all sorts it missed our pass mark in Ge, since it lacked over a fifth of the levels and it often mistook the change from one guest to another: 30 levels were 23% of the gap off on average, and mostly too high. The tests of the method as it's run here weren't blind: the calculation, and our rules for which values count, were refined after results on those cases had been seen, though nothing was fitted to them."}, "values": {"host_band_gap_eV": 0.47, "stable_charges": [0, -2], "further_charges_may_be_stable": true, "transition_levels": [{"charges": "0/-2", "above_valence_band_eV": 0.32, "below_conduction_band_eV": 0.15}]}}}, "formation_energy_from_the_elements_in_mid_gap": {"about": "The guest comes from its element at 0 K, and any atom that it replaces returns to its own, so no compound limits their chemical potentials. The Fermi level is in the middle of HSE06's gap, and each method has its own lowest charge there. The elements have r²SCAN's structures and magnetic orders in each method, but for weak moments and moves worth under 0.05 eV, and any change that r²SCAN found in a larger supercell is added in each. Unless it's noted otherwise, the r²SCAN and rev-vdW-DF2 values are VASP's, shifted by our DFT code's difference from it on single points in r²SCAN. The HSE06 value comes from the same code and supercells as its levels, with no dispersion forces. The rev-vdW-DF2 value comes from single points in VASP on r²SCAN's structures and spins, at each charge within 0.5 eV of the lowest in r²SCAN. HSE06's and rev-vdW-DF2's formation energies haven't been checked against measurements.", "r²SCAN+rVV10": {"program": "VASP, shifted towards our DFT code", "charge": 0, "energy_eV": 0.34}, "HSE06": {"program": "our DFT code", "charge": 0, "energy_eV": 0.14, "by_charge_with_fermi_level_at_valence_band_top_eV": {"0": 0.14, "−2": 1.02}}, "rev-vdW-DF2": {"program": "VASP, shifted towards our DFT code", "charge": 0, "energy_eV": 0.32}, "agreement": {"on_the_sign": "they agree", "spread_eV": 0.2, "spread_as_percent_of_the_mean_size": 75}}, "explaining_quantities": {"about": "These are for the first supercell, and the charges that came out stable, except those whose energy is only an estimate. Each functional relaxes from the last one's structure, and stops once it's predicted to gain under 8 meV more (16 in r²SCAN, after its first step), so distances may be a few hundredths of an Å off its own minimum, or still the last one's. One k-point can split bonds that should be equal, by as much as 6% for a soft centre in a narrow gap, and so a splitting of that size doesn't show a real distortion. A guest's move off its site may be false too. Orbitals are Kohn–Sham ones at the supercell's one k-point, which misses the band edges, and count from that functional's own valence-band top with no correction for the cell's charge, so they aren't transition levels. The nearest atoms needn't all be bonded.", "host_band_edges_on_r²SCAN+rVV10's_structure_with_the_mean_potentials_aligned": {"r²SCAN+rVV10": {"valence_band_top_eV": 0.0, "conduction_band_bottom_eV": 0.44}, "HSE06": {"conduction_band_bottom_eV": 0.44}}, "host_static_permittivity_in_r²SCAN_principal_values": [27.1, 157.0, 159.9], "r²SCAN+rVV10": {"moments_and_shares": "within VASP's atomic spheres", "nearest_atoms_of_the_replaced_atom_Å": {"Te": [3.05, 3.06, 3.09, 3.22, 3.22, 3.24]}, "by_charge": {"0": {"nearest_atoms_Å": {"Te": [2.7, 2.72, 2.75, 2.85, 3.44, 3.53]}, "guest_off_its_site_Å": 0.37, "largest_move_of_a_host_atom_Å": 0.45, "the_cell's_moment_μB": 0, "highest_filled_orbital": {"eV": -0.29, "percent_on_the_guest": 1}, "lowest_empty_orbital": {"eV": 0.44, "percent_on_the_guest": 24}}, "-1": {"no_atom_moved_in_this_functional": true, "nearest_atoms_Å": {"Te": [2.85, 2.85, 2.88, 3.11, 3.14, 3.2]}, "guest_off_its_site_Å": 0.03, "largest_move_of_a_host_atom_Å": 0.23, "the_cell's_moment_μB": 1, "highest_filled_orbital": {"eV": 0.08, "percent_on_the_guest": 23}, "lowest_empty_orbital": {"eV": 0.31, "percent_on_the_guest": 25}}, "-2": {"no_atom_moved_in_this_functional": true, "nearest_atoms_Å": {"Te": [3.0, 3.0, 3.0, 3.12, 3.17, 3.22]}, "guest_off_its_site_Å": 0.04, "the_cell's_moment_μB": 0, "highest_filled_orbital": {"eV": 0.09, "percent_on_the_guest": 23}, "lowest_empty_orbital": {"eV": 0.67, "percent_on_the_guest": 1}}}}, "HSE06": {"moments_and_shares": "Hirshfeld's and Voronoi's, in our DFT code", "nearest_atoms_of_the_replaced_atom_Å": {"Te": [3.04, 3.06, 3.08, 3.21, 3.21, 3.23]}, "by_charge": {"0": {"nearest_atoms_Å": {"Te": [2.67, 2.68, 2.7, 2.71, 3.76, 3.76]}, "guest_off_its_site_Å": 0.62, "largest_move_of_a_host_atom_Å": 0.58, "the_cell's_moment_μB": 0, "highest_filled_orbital": {"eV": -0.27, "percent_on_the_guest": 1}, "lowest_empty_orbital": {"eV": 0.92, "percent_on_the_guest": 2}}, "-2": {"nearest_atoms_Å": {"Te": [3.02, 3.03, 3.03, 3.13, 3.18, 3.23]}, "guest_off_its_site_Å": 0.04, "largest_move_of_a_host_atom_Å": 0.14, "the_cell's_moment_μB": 0, "highest_filled_orbital": {"eV": 0.09, "percent_on_the_guest": 17}, "lowest_empty_orbital": {"eV": 0.94, "percent_on_the_guest": 1}}}}, "DD-RSH-CAM": {"moments_and_shares": "Hirshfeld's and Voronoi's, in our DFT code", "nearest_atoms_of_the_replaced_atom_Å": {"Te": [3.05, 3.06, 3.09, 3.22, 3.22, 3.24]}, "by_charge": {"0": {"nearest_atoms_Å": {"Te": [2.71, 2.72, 2.74, 2.83, 3.5, 3.57]}, "guest_off_its_site_Å": 0.41, "largest_move_of_a_host_atom_Å": 0.47, "the_cell's_moment_μB": 0, "highest_filled_orbital": {"eV": -0.3, "percent_on_the_guest": 1}, "lowest_empty_orbital": {"eV": 0.63, "percent_on_the_guest": 15}}, "-2": {"nearest_atoms_Å": {"Te": [3.02, 3.02, 3.03, 3.12, 3.17, 3.23]}, "guest_off_its_site_Å": 0.04, "largest_move_of_a_host_atom_Å": 0.14, "the_cell's_moment_μB": 0, "highest_filled_orbital": {"eV": 0.1, "percent_on_the_guest": 17}, "lowest_empty_orbital": {"eV": 0.75, "percent_on_the_guest": 1}}}}}, "structure": {"host": {"relaxed_in": "r²SCAN+rVV10", "relaxed_by": "our DFT code", "cell": {"a": 7.526, "b": 4.339, "c": 10.692, "beta": 103.61}, "sites": [["Bi", "2m", 0.3967, 0, 0.1951], ["Sb", "2n", 0.1013, 0.5, 0.8084], ["Te", "1a", 0, 0, 0], ["Te", "1e", 0.5, 0.5, 0], ["Te", "2m", 0.2064, 0, 0.646], ["Te", "2n", 0.2771, 0.5, 0.3604]], "starting_structure": "an ordered model of a disordered alloy, made by putting other elements into a structure from the Materials Project or the Crystallography Open Database and relaxing it with the learned potential PET-OMat"}, "defect_in_r²SCAN+rVV10": {"supercell_vectors_Å": [[-7.526, 8.678, 0.004], [5.016, 4.339, 10.388], [2.51, 8.678, -10.393]], "the_16_nearest_atoms_from_the_guest_by_charge_Å": {"0": [["Te", -1.36, 1.84, 1.43], ["Te", 2.35, -0.3, 1.34], ["Te", -1.23, -2.13, 1.22], ["Te", 1.0, 1.67, -2.09], ["Te", -2.56, -0.27, -2.29], ["Te", 1.12, -2.44, -2.3], ["Bi", -0.13, 4.09, -0.22], ["Sb", 3.64, 1.91, -0.27], ["Sb", -3.84, 1.88, -0.32], ["Sb", 3.63, -2.45, -0.34], ["Sb", -3.84, -2.36, -0.34], ["Bi", -0.08, -4.54, -0.28], ["Te", 1.17, 1.87, 4.37], ["Bi", 2.39, -0.29, -4.28], ["Sb", -1.43, 1.88, -4.35], ["Te", 2.47, 4.05, 1.44]], "-1": [["Te", -1.18, 2.01, 1.64], ["Te", -1.16, -2.05, 1.6], ["Te", 2.45, -0.04, 1.52], ["Te", -2.38, -0.03, -2.0], ["Te", 1.24, 2.07, -2.01], ["Te", 1.23, -2.15, -2.03], ["Sb", -3.67, 2.13, -0.02], ["Sb", -3.65, -2.16, -0.03], ["Bi", 0.0, 4.28, 0.01], ["Sb", 3.75, 2.11, -0.06], ["Bi", 0.04, -4.32, 0.0], ["Sb", 3.75, -2.17, -0.05], ["Sb", -1.27, 2.14, -4.06], ["Sb", -1.23, -2.21, -4.04], ["Bi", 2.53, -0.04, -4.06], ["Te", -4.88, -0.04, 1.66]], "-2": [["Te", 2.53, -0.03, 1.61], ["Te", -1.23, -2.13, 1.71], ["Te", -1.24, 2.09, 1.76], ["Te", -2.42, -0.04, -1.97], ["Te", 1.25, 2.11, -2.01], ["Te", 1.24, -2.17, -2.02], ["Sb", -3.64, -2.17, 0.02], ["Sb", -3.66, 2.15, 0.04], ["Bi", -0.03, 4.27, 0.08], ["Sb", 3.74, 2.09, -0.02], ["Bi", 0.01, -4.3, 0.05], ["Sb", 3.74, -2.13, 0.0], ["Sb", -1.28, 2.14, -4.0], ["Sb", -1.26, -2.2, -4.01], ["Bi", 2.52, -0.03, -4.03], ["Te", -4.88, -0.04, 1.7]]}}}, "notes": {"on all the methods": ["Charges from 0 to −2 were calculated, in a supercell of 50 atoms whose images lie 11.5 Å apart. There, at one mean-value k-point, away from Γ, VASP relaxed 34 defect structures with PBEsol, and then, with r²SCAN+rVV10, the best at each charge that the defect held. A relaxation stops, often at its first step in the second functional, once it is predicted to gain under 4 meV more in the first or 8 meV in the second (16 after its first step), and that gain is counted. One that runs out of steps may have up to 50 meV left. The size correction (after Kumagai and Oba) uses a static permittivity of 27 to 160 by axis. Across a direct gap of only 0.47 eV that permittivity may be too large, and so the correction too small. It may also be unconverged. Of the structures in PBEsol, 12 began from random distortions, at charges of 0, −1 and −2. Where PBEsol left other forms near the best there, the lowest few were relaxed in r²SCAN+rVV10 too. That stage found no clearly lower state that is counted. Since the first supercell's size can decide between close structures, one more of them, at a charge of 0, was relaxed in r²SCAN+rVV10 in a larger one too. No clearly lower state came of that.", "Only the nearest neighbours are listed, so longer bonds may be left out.", "Every value leaves out spin–orbit coupling, which in r²SCAN+rVV10 narrows the host's gap by 0.35 eV (78%).", "The host was relaxed with its symmetry kept. On a coarser k-mesh that both codes took, VASP's gap with the supercell's PAW files differs from our DFT code's in HSE06 by −0.069 eV (−11.4%), and in DD-RSH-CAM by −0.055 eV (−11.9%). The conduction-band bottom is set by our DFT code's gap, so depths below it from VASP's cells would change by as much against VASP's own.", "DD-RSH-CAM's share of exact exchange comes from the electronic permittivity in r²SCAN, and wasn't made self-consistent. Fitted to the screening in the random-phase approximation on r²SCAN's bands, its inverse range is 1.17 Å⁻¹.", "Spin–orbit coupling closes the host's gap in r²SCAN, or nearly does, and may invert its bands, so that gap's change may understate how far the edges move.", "The search can still miss a lower structure. In 91 settled defects of a random sample, twelve further random starting structures at each charge that they held lowered the least energy at some Fermi level by over 0.1 eV in 11, in r²SCAN's first supercell. The median of those falls was 0.4 eV (17% of the gap), and the largest 1.9 eV. Counting unstable charges too, 27 of 424 states fell by over 0.1 eV. This record's values include no such further random structures.", "To scale any error here, 0.1 eV is 17% of this crystal's gap in HSE06. The tests and other runs of ours that the methods' notes cite mostly used earlier builds of the programs."], "on r²SCAN+rVV10": ["Aligned by the mean electrostatic potential, HSE06's valence-band top lies 0.16 eV below r²SCAN+rVV10's, and its conduction-band bottom 0.01 eV above r²SCAN+rVV10's, whose gap is 0.44 eV with the supercell's settings. Unless it is said below, a deep level stays put while those edges move, so its depth changes by that edge's shift.", "With r²SCAN+rVV10, VASP also relaxed the states that are stable or nearly so in a larger supercell, of 100 atoms whose images lie 15.1 Å apart, and corrected them likewise. That changed their energies by +0.04 eV at 0, +0.01 eV at −1 and +0.05 eV at −2. In that cell they and the perfect crystal were last relaxed with four k-points in place of one, which by itself changed their energies by up to 0.02 eV. The results include those changes, while the structures and the relaxation that follows a capture are the first cell's. Any other charge takes the change of the nearest one that was repeated. Counting from the valence-band top, the first cell alone gave (0/−2) at 0.39 eV.", "At a charge of −2, it has 6 Te at 3.00 to 3.22 Å, where Bi had 6 Te at 3.06 to 3.23 Å. At a charge of −1, with one unpaired electron, it has 6 Te at 2.85 to 3.20 Å, where Bi had 6 Te at 3.06 to 3.23 Å. At a charge of 0, it has 4 Te at 2.70 to 2.85 Å, where Bi had 6 Te at 3.06 to 3.23 Å (of which 2 Te are now 3.44 to 3.53 Å away), and lies 0.4 Å off the site.", "These energies put the crystal 2 meV per atom above its competing phases of other formulas, which is within the functional's error, so it is taken as level with them, which narrows the chemical potentials' range or fixes them.", "At a charge of −1 the defect can capture a hole from the valence-band top, which frees 0.37 eV. The atoms then move, by 6.1 amu^½ Å in mass-weighted distance, and give 0.17 eV to phonons, so the emission peaks at 0.20 eV. Of that relaxation, 0.03 eV is the correction for the cell's size, mostly for the ions' polarisation beyond it. The motion and its forces are only those within the cell. The two states' parabolas cross 0.06 eV up, which is the classical barrier to capture without light. Any error in HSE06's gap passes into these energies. With the atoms held, the captured hole's level lies near its band as the supercell's own run has that, which needn't be at the edge from which these energies count. So it may be mixed with that band's states, which would weaken the forces, and the phonons' energy, the Huang–Rhys factor and any emission's width aren't settled. By these energies so much of what the capture frees goes to phonons that it would hardly give light, so its peak is only for information. In our tests of an earlier version of this method in GaN, emission peaks were 0.15 to 0.9 eV too low, or 4 to 26% of its gap.", "No run was made at a positive charge, since the search stops where PBEsol shows no level of the defect's own for more holes, so such a state isn't ruled out. That near the conduction-band bottom, and at so high a charge, (−1/−2) may not lie in the gap at all, given the error of the correction for the cell's size. No sure result came of the search for a distortion that traps a hole at a charge of −2, so a lower state at a charge of −1 may have been missed.", "The charge −1 is stable by only 0.02 eV, which is within this method's error, so it may not be stable at all.", "The chemical potentials rest on energies at 0 K in r²SCAN+rVV10, by our DFT code, of the elements, the host and any competing phases, each relaxed within its symmetry and searched for lower magnetic states in small cells. Those phases were picked from lists of known and predicted crystals by earlier calculations and learned potentials' estimates, so one may have been missed. Unmeasured cells that seem to be only the host with a little of the guest weren't counted.", "The formation energy depends only on the difference between the two chemical potentials, and other pairs may give the same."], "on HSE06": ["Our DFT code then relaxed the perfect cell and four of the defect's structures in HSE06, on the same lattice but without dispersion forces. The perfect cell's atoms moved by up to 0.05 Å, which gained 0.05 eV, and the defect's structures were given the same moves beforehand. The valence-band top and the gap of 0.63 eV are HSE06's by our DFT code for the crystal's own cell, whose atoms were relaxed likewise, but on a k-mesh and with its symmetry kept. That widened the gap by 0.03 eV.", "At each structure's end our DFT code searched for a lower electronic state, with the net spin free. The atoms were held in that search, so it can miss a state that is lower only once they have moved. For the states that count it found none more than 0.03 eV lower.", "At a charge of 0 the defect was also relaxed from the structure and spin that it has in DD-RSH-CAM, which gave no clearly lower state that it holds tightly.", "With r²SCAN+rVV10, VASP also relaxed the states that are stable or nearly so in a larger supercell, of 100 atoms whose images lie 15.1 Å apart, and corrected them likewise. That changed their energies by +0.04 eV at 0, +0.01 eV at −1 and +0.05 eV at −2. In that cell they and the perfect crystal were last relaxed with four k-points in place of one, which by itself changed their energies by up to 0.02 eV. HSE06 wasn't run in that cell, and its energies at those charges are given the same changes. Any other charge takes the change of the nearest one that was repeated.", "As the Fermi level rises through the gap, the defect's charge goes from 0 to −2. (0/−2) lies 0.44 eV above the valence-band top and 0.19 eV below the conduction-band bottom. It takes more than one electron at once, but there the charge −1 lies 0.06 eV higher, so near that a negative U isn't shown. No positive state was found to be stable in the gap.", "Counting from the valence-band top, the study from r²SCAN+rVV10's energies, in HSE06's gap of 0.60 eV on r²SCAN's structure, has (0/−1) at 0.37 eV; (−1/−2) at 0.42 eV.", "At a charge of −2, it has 6 Te at 3.02 to 3.23 Å, where Bi had 6 Te at 3.06 to 3.22 Å. At a charge of 0, it has 4 Te at 2.67 to 2.71 Å, where Bi had 6 Te at 3.06 to 3.22 Å (of which 2 Te are now 3.76 Å away), and lies 0.6 Å off the site.", "The defect's own relaxation in HSE06 gained 0.08 eV at 0, 0.01 eV at −1 and 0.02 eV at −2.", "The following capture's numbers are only for information, and aren't settled, since one of its two states isn't counted as stable. At a charge of −2 the defect can capture a hole from the valence-band top, which frees 0.38 eV. The atoms then move, by 3.5 amu^½ Å in mass-weighted distance, and give 0.16 eV to phonons, so the emission peaks at 0.22 eV. Of that relaxation, 0.02 eV is the correction for the cell's size, mostly for the ions' polarisation beyond it. The motion and its forces are only those within the cell. By the forces that set off that motion, the phonons' mean energy is 11 meV, and so the Huang–Rhys factor is 14. That makes the band 0.10 eV wide at half its height in the cold, and 0.22 eV at 300 K. The two states' parabolas cross 0.07 eV up, which is the classical barrier to capture without light. Any error in HSE06's gap passes into these energies. This capture is at the level (−1/−2), 0.38 eV above the valence-band top and 0.26 eV below the conduction-band bottom. That isn't among the levels above, since the state at a charge of −1 misses being stable by 0.06 eV where it comes nearest. In that state, with one unpaired electron and 43% of the atoms' spin on one Ga and two Te, it has 6 Te at 2.85 to 3.22 Å, where Bi had 6 Te at 3.06 to 3.22 Å.", "No run was made at a positive charge, since the search stops where PBEsol shows no level of the defect's own for more holes, so such a state isn't ruled out. That near the conduction-band bottom, and at so high a charge, (0/−2) may not lie in the gap at all, given the error of the correction for the cell's size. No sure result came of the search for a distortion that traps a hole at a charge of −2, so a lower state at a charge of −1 may have been missed."], "on DD-RSH-CAM": ["Our DFT code then relaxed the perfect cell and four of the defect's structures in DD-RSH-CAM, on the same lattice but without dispersion forces. The perfect cell's atoms moved by up to 0.02 Å, which gained 0.00 eV, and the defect's structures were given the same moves beforehand. The valence-band top and the gap of 0.47 eV are DD-RSH-CAM's by our DFT code for the crystal's own cell, whose atoms were relaxed likewise, but on a k-mesh and with its symmetry kept. That widened the gap by 0.01 eV. DD-RSH-CAM's share of exact exchange falls from 100% at short range to 3% at long range, which is the inverse of the crystal's electronic permittivity, and is half way between at 0.4 Å.", "At each structure's end our DFT code searched for a lower electronic state, with the net spin free. The atoms were held in that search, so it can miss a state that is lower only once they have moved. For the states that count it found none more than 0.03 eV lower.", "At a charge of 0 the defect was also relaxed from the structure and spin that it has in HSE06, which gave no clearly lower state that it holds tightly.", "With r²SCAN+rVV10, VASP also relaxed the states that are stable or nearly so in a larger supercell, of 100 atoms whose images lie 15.1 Å apart, and corrected them likewise. That changed their energies by +0.04 eV at 0, +0.01 eV at −1 and +0.05 eV at −2. In that cell they and the perfect crystal were last relaxed with four k-points in place of one, which by itself changed their energies by up to 0.02 eV. DD-RSH-CAM wasn't run in that cell, and its energies at those charges are given the same changes. Any other charge takes the change of the nearest one that was repeated.", "As the Fermi level rises through the gap, the defect's charge goes from 0 to −2. (0/−2) lies 0.32 eV above the valence-band top and 0.15 eV below the conduction-band bottom. It takes more than one electron at once, but there the charge −1 lies 0.00 eV higher, so near that a negative U isn't shown. No positive state was found to be stable in the gap.", "Counting from the valence-band top, the study from r²SCAN+rVV10's energies, in HSE06's gap of 0.6 eV, has (0/−1) at 0.37 eV; (−1/−2) at 0.42 eV. That puts (0/−1) 0.23 eV and (−1/−2) 0.19 eV below HSE06's conduction-band bottom.", "At a charge of −2, it has 6 Te at 3.02 to 3.23 Å, where Bi had 6 Te at 3.06 to 3.23 Å. At a charge of 0, it has 4 Te at 2.71 to 2.83 Å, where Bi had 6 Te at 3.06 to 3.23 Å (of which 2 Te are now 3.50 to 3.57 Å away), and lies 0.4 Å off the site.", "The defect's own relaxation in DD-RSH-CAM gained 0.02 eV at 0, 0.00 eV at −1 and 0.01 eV at −2.", "The following capture's numbers are only for information, and aren't settled, since one of its two states isn't counted as stable. At a charge of −2 the defect can capture a hole from the valence-band top, which frees 0.32 eV. The atoms then move, by 3.2 amu^½ Å in mass-weighted distance, and give 0.13 eV to phonons, so the emission peaks at 0.18 eV. Of that relaxation, 0.02 eV is the correction for the cell's size, mostly for the ions' polarisation beyond it. The motion and its forces are only those within the cell. By the forces that set off that motion, the phonons' mean energy is 12 meV, and so the Huang–Rhys factor is 12. That makes the band 0.09 eV wide at half its height in the cold, and 0.20 eV at 300 K. The two states' parabolas cross 0.06 eV up, which is the classical barrier to capture without light. Any error in DD-RSH-CAM's gap passes into these energies. This capture is at the level (−1/−2), 0.32 eV above the valence-band top and 0.15 eV below the conduction-band bottom. That isn't among the levels above, since the state at a charge of −1 misses being stable by 0.00 eV where it comes nearest. In that state, with one unpaired electron and 40% of the atoms' spin on one Ga and two Te, it has 6 Te at 2.86 to 3.22 Å, where Bi had 6 Te at 3.06 to 3.23 Å.", "No run was made at a positive charge, since the search stops where PBEsol shows no level of the defect's own for more holes, so such a state isn't ruled out. That near the conduction-band bottom, and at so high a charge, (0/−2) may not lie in the gap at all, given the error of the correction for the cell's size. No sure result came of the search for a distortion that traps a hole at a charge of −2, so a lower state at a charge of −1 may have been missed."]}, "run_times": ["HSE06 single point, with a search for lower states, in our DFT code, 2 runs (50 atoms): 265 to 392 s each on 8 vCPUs (AMD EPYC).", "HSE06 relaxation, with a search for lower states, in our DFT code, 5 runs (50 atoms): 181 to 1,752 s each on 8 vCPUs (AMD EPYC, Intel Xeon).", "HSE06 band edges of the host in our DFT code (10 atoms): 12 s on 16 vCPUs (AMD EPYC).", "HSE06 relaxation of the host's own cell in our DFT code (10 atoms): 47 s on 8 vCPUs (AMD EPYC).", "HSE06 band edges of the host in our DFT code (10 atoms): 24 s on 8 vCPUs (AMD EPYC).", "DD-RSH-CAM single point, with a search for lower states, in our DFT code, 2 runs (50 atoms): 485 to 837 s each on 8 vCPUs (Intel Xeon).", "DD-RSH-CAM relaxation, with a search for lower states, in our DFT code, 5 runs (50 atoms): 168 to 974 s each on 8 vCPUs (AMD EPYC, Intel Xeon).", "DD-RSH-CAM band edges of the host in our DFT code (10 atoms): 14 s on 16 vCPUs (AMD EPYC).", "DD-RSH-CAM relaxation of the host's own cell in our DFT code (10 atoms): 58 s on 8 vCPUs (AMD EPYC).", "DD-RSH-CAM band edges of the host in our DFT code (10 atoms): 74 s on 8 vCPUs (Intel Xeon).", "HSE06 single point of a reference in our DFT code, 2 runs (2 to 4 atoms): 16 to 23 s each on 8 vCPUs (AMD EPYC).", "r²SCAN+rVV10 single point, with a search for lower states, in our DFT code, 4 runs (50 atoms): 58 to 207 s each on 8 vCPUs (AMD EPYC, Intel Xeon).", "r²SCAN+rVV10 single point of a reference in our DFT code, 2 runs (2 to 4 atoms): 6 to 13 s each on 8 vCPUs (AMD EPYC, Intel Xeon).", "G₀W₀ of the host in our DFT code (10 atoms): 32 s on 16 vCPUs (AMD EPYC).", "G₀W₀ of a doped supercell in our DFT code, 2 runs (50 atoms): 148 to 562 s each on 16 vCPUs (AMD EPYC, Intel Xeon)."]}